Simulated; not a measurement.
{"formula": "V12RhGa3", "space_group": "Pmmm", "property": "Bader charges", "method": {"name": "r²SCAN, with Bader's analysis of the density", "program": "our DFT code", "known_error": "In our tests on over 100 crystals, our DFT code's and VASP's mean charges of an element differed by 0.01 e in the median, and by about 0.3 e at most, in perchlorates, where our DFT code's match a calculation with all the electrons."}, "notes": ["Sites are numbered by element in the order of the structure's list, and are given only where an element's atoms differ by 0.05 e or more.", "A Bader charge is not an oxidation state: in a salt it's usually smaller, and in an alloy it also counts how the atoms share the space.", "Our own script averages the atoms' charges, and gives any maximum of the density on a bond between two like atoms of a non-metal or metalloid to those atoms.", "Electrons between the atoms, as in an electride, count as an atom's unless the density has a maximum there."], "caution": "The crystal's structure or ground state is in some doubt; see the notes after the results.", "structure": {"cell": {"a": 4.743, "b": 4.77, "c": 9.531}, "sites": [["V", "2i", 0.252, 0, 0], ["V", "2j", 0.2513, 0, 0.5], ["V", "2r", 0, 0.5, 0.1196], ["V", "2r", 0, 0.5, 0.369], ["V", "4v", 0.5, 0.2546, 0.249], ["Rh", "1f", 0.5, 0.5, 0], ["Ga", "1h", 0.5, 0.5, 0.5], ["Ga", "2q", 0, 0, 0.2505]], "relaxed_in": "r²SCAN", "starting_structure": "a calculated one from the Alexandria database"}, "values": {"mean_charges_e": {"V": 0.46, "Rh": -2.0, "Ga": -1.16}, "charges_of_unlike_sites_e": {"V1": 0.5, "V2": 0.4, "V3": 0.53, "V4": 0.4, "V5": 0.46}, "mean_basin_volumes_Å3": {"V": 12.0, "Rh": 20.3, "Ga": 17.2}}, "ground_state": {"method": "r²SCAN", "program": "our DFT code", "energy_above_hull_meV_per_atom": 24, "magnetic_order": "antiferromagnetic"}, "notes_on_the_results": {"notes": ["The remaining notes are on the crystal's structure and ground state.", "DFT often gives a metal weak moments that the real one lacks, so this one's may not be real.", "In its magnetic order, a distortion strains the crystal by up to 0.5% and shifts atoms by up to 0.05 Å, which is averaged out in the structure that is given."]}, "run_times": {"this_property": ["Our DFT code, r²SCAN single point with Bader charges (16 atoms, 448 k-points, spin-polarised): 6.2 min on 16 vCPUs (AMD EPYC)."]}}